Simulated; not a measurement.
{"material": "amorphous SiO₂/largely crystalline HfO₂ with an oxide layer of 75% Dy and 25% Sm", "family": "dipole layers between amorphous silica and largely crystalline hafnia", "design": {"dopant": "Dy", "codopant": "Sm", "share": 25}, "added_cations_1e14_per_cm2": {"Dy": 5.44, "Sm": 1.81}, "method": "Learned potentials made this structure. NEP89 quenched the two films, and PET-MAD relaxed them, and then, with every mass set to 25 u, melted the middle of the stack at 5000 K, held it at 3200 K for 4.5 ps, cooled it to 1400 K in 9 ps and then to 100 K, and relaxed it. r²SCAN in our DFT code at 500 eV (PAW, Γ point, dipole correction) then relaxed it for up to 12 steps, towards 0.12 eV/Å. Atoms tagged 0 stayed where the potentials put them, and those tagged 2 moved as one body. The undoped stacks' and crystalline oxides' values were calculated beforehand in our DFT code, with the same PAW files. A threshold shift is the vacuum step of a blank, which is the same stack with a layer of HfO₂, less this stack's. The learned potential is poor for open 4f shells, so it melted Y in place of Dy, and only the DFT relaxation tells the two apart. There Dy is trivalent, with its 4f electrons held in the core, so their levels are left out of the gap. The learned potential is poor for open 4f shells, so it melted Y in place of Sm, and only the DFT relaxation tells the two apart. There Sm is trivalent, with its 4f electrons held in the core, so their levels are left out of the gap.", "check_against_measurements": "This method missed its check: for six elements, differences between mean shifts were 0.32 V off, where 0.25 was allowed and predicting no change gives 0.44. That supports a large change's direction, and not its size. The other quantities are unchecked. Measured with Dy alone, in other stacks: about −0.25 V from a 1 nm cap, of which an unknown share reached the interface (Van Elshocht et al., Journal of Vacuum Science and Technology B 27, 209, 2009). No measured shift was compared for Sm.", "limits": "There is no silicon channel, gate metal or fixed charge, and the layer was put at the interface by hand. The potentials have no explicit long-range electrostatics. PET-MAD's energies favour large dipoles more than r²SCAN's do, so it probably exaggerates differences between layers. The slab's free faces can set its gap. The melt's height is fixed by an assumed volume for each oxide, which the added thickness mostly repeats.", "note": "This is one small glass. Its step scatters from glass to glass by 0.6 to 1.2 V, depending on the layer, so only the mean of many is a prediction. A state's shares are as our DFT code divides it among the atoms, and another division would give other shares.", "caution": "Some of these results are doubtful; see the notes after them.", "zero_of_the_shifts": "The blank only adds HfO₂ to HfO₂, which should shift nothing, yet its vacuum step lies 0.26 ± 0.05 V from that of the stack with no layer, for an unknown cause. So the zero of these shifts is unsure by about that much, and those from the blank were mostly more negative than the measured ones.", "threshold_shift_of_all_cells_V": {"mean": -0.396, "standard_error": 0.062, "cells": 128, "mean_from_the_stack_with_no_layer": -0.131}, "r2SCAN": {"vacuum_step_hafnia_less_silica_eV": -0.009, "slab_gap_eV": 3.709, "highest_filled_state_shares": {"O": 0.94, "Si": 0.0, "Hf": 0.06, "Dy": 0.0, "Sm": 0.01}, "lowest_empty_state_shares": {"O": 0.62, "Si": 0.37, "Hf": 0.0, "Dy": 0.0, "Sm": 0.0}, "threshold_shift_V": -1.257, "largest_force_left_eV_per_angstrom": 0.066, "dopants": {"Dy": {"effective_coordination_number": 5.69, "oxygen_bond_angstrom": 2.287, "share_of_its_oxygens_on_Si": 0.35, "share_of_its_oxygens_on_Hf": 0.69}, "Sm": {"effective_coordination_number": 5.3, "oxygen_bond_angstrom": 2.308, "share_of_its_oxygens_on_Si": 0.31, "share_of_its_oxygens_on_Hf": 0.69}}, "Si_O_Si_bridges": 43, "oxygens_on_one_Si": 10, "O_O_bonds": 0}, "structure_from_the_learned_potentials": {"cell_angstrom": [10.5, 10.5, 29.0], "elements": "O O Si O O O O O O Si Si O Si Si Si O O O Si O O O Si O O O Si Si O O Si O O O Si O Si O O Si O O O O O Si O Si O Si Si O O Si Si Si O O O O O Si O O O O Si Si O O O O Hf O O Hf Hf O O Hf O O O Hf O O O O O O O O O Hf O O O Hf Hf O O Hf O Hf O O Hf O Hf O Hf O O O Hf O Hf Hf O O O O O Hf Hf O Hf Hf Hf Hf O O O O O O Hf O O O O Hf O O Dy O Sm Dy O O Sm O O Dy O O Dy O Dy O Dy O O O", "tags": "01111011100000101111101111100001011011100010001001100011011011101101010121122121111122211211222211222111122221212111122222112112111111221122222211111111111111111111", "positions_angstrom": [[4.499, 5.243, 7.933], [1.845, 2.781, 9.754], [4.177, 3.637, 11.77], [6.626, 8.984, 14.387], [4.466, 10.307, 11.709], [5.368, 9.921, 7.762], [4.518, 7.609, 12.245], [8.921, 0.064, 10.346], [7.762, 4.056, 13.143], [0.792, 3.009, 8.583], [7.914, 2.068, 6.309], [8.447, 5.785, 8.442], [2.76, 0.124, 5.568], [0.438, 2.083, 5.798], [8.492, 5.98, 10.036], [2.792, 8.955, 5.155], [7.677, 3.447, 17.247], [8.787, 7.582, 10.261], [2.999, 7.146, 11.713], [9.457, 5.064, 11.071], [2.318, 8.624, 11.634], [0.823, 3.657, 5.414], [5.985, 7.443, 11.468], [6.052, 0.953, 9.816], [6.895, 6.692, 12.589], [8.214, 2.507, 11.272], [1.681, 2.163, 11.246], [3.788, 9.513, 7.956], [1.086, 4.467, 7.864], [6.609, 2.054, 5.304], [2.963, 7.455, 5.986], [5.558, 6.732, 10.032], [4.731, 3.863, 5.678], [6.748, 0.53, 12.573], [4.399, 5.653, 9.545], [4.02, 1.155, 5.15], [1.604, 6.557, 14.38], [3.083, 6.408, 10.263], [7.212, 4.974, 10.522], [8.201, 5.135, 6.985], [9.337, 1.757, 5.556], [6.716, 5.608, 6.416], [9.107, 9.085, 12.448], [8.079, 3.522, 7.013], [2.84, 0.066, 7.188], [6.01, 0.874, 8.178], [5.132, 2.346, 11.825], [5.057, 2.26, 5.836], [9.622, 5.495, 6.215], [9.38, 1.637, 10.526], [5.648, 0.89, 11.408], [3.342, 8.028, 7.463], [1.396, 0.926, 5.108], [5.08, 5.308, 6.403], [3.072, 9.905, 11.006], [8.132, 4.144, 11.582], [7.493, 1.018, 7.499], [2.644, 3.099, 12.124], [4.648, 4.74, 12.808], [1.676, 6.366, 6.003], [4.349, 4.204, 10.256], [6.39, 0.088, 14.156], [9.846, 2.56, 9.284], [4.261, 6.503, 5.605], [3.411, 9.587, 9.493], [0.083, 1.958, 11.693], [0.707, 5.04, 6.352], [8.432, 9.051, 11.017], [0.707, 1.94, 7.38], [2.204, 6.344, 12.861], [5.08, 1.998, 7.449], [6.776, 8.832, 11.036], [9.158, 4.705, 22.353], [1.635, 9.97, 20.232], [8.969, 1.961, 19.764], [3.906, 2.118, 23.458], [7.406, 2.119, 23.46], [2.395, 2.7, 15.768], [5.655, 6.067, 23.833], [0.513, 8.275, 19.723], [0.341, 0.95, 17.76], [6.16, 1.833, 19.144], [5.696, 10.08, 20.304], [0.593, 2.324, 16.302], [0.402, 8.841, 22.077], [9.159, 3.263, 23.882], [3.906, 8.841, 22.074], [8.71, 8.458, 15.982], [4.6, 8.492, 17.021], [3.91, 6.119, 21.875], [0.201, 3.811, 17.667], [0.677, 6.343, 18.624], [7.4, 8.84, 22.075], [9.15, 9.953, 22.36], [7.404, 6.121, 21.875], [9.151, 0.819, 23.832], [3.625, 5.583, 17.767], [0.54, 4.579, 19.466], [5.654, 9.957, 22.363], [7.41, 3.59, 22.066], [2.155, 3.26, 23.876], [0.347, 1.088, 19.776], [3.726, 0.267, 18.54], [6.101, 5.245, 14.12], [9.205, 4.736, 20.234], [0.406, 6.121, 21.873], [5.658, 4.707, 22.351], [5.654, 0.822, 23.839], [0.403, 7.364, 23.463], [7.099, 8.743, 18.674], [3.904, 7.365, 23.463], [0.41, 8.798, 17.804], [9.15, 8.509, 23.887], [5.583, 4.647, 20.199], [9.576, 10.038, 16.792], [2.891, 7.766, 19.269], [7.489, 7.076, 19.832], [0.404, 2.118, 23.457], [2.154, 6.065, 23.829], [3.908, 3.589, 22.065], [2.154, 0.818, 23.83], [0.402, 0.87, 21.873], [7.631, 6.066, 18.138], [7.532, 0.283, 19.544], [7.4, 7.365, 23.464], [0.006, 6.516, 14.468], [3.627, 4.147, 16.285], [2.154, 9.952, 22.358], [4.562, 8.986, 18.986], [4.019, 5.876, 19.726], [10.172, 0.725, 15.249], [9.412, 10.001, 20.144], [2.327, 4.907, 20.295], [4.238, 2.932, 17.813], [3.912, 0.87, 21.876], [2.154, 8.508, 23.886], [3.912, 1.885, 19.478], [7.943, 0.433, 17.554], [7.401, 0.871, 21.876], [0.406, 3.59, 22.063], [5.651, 8.512, 23.892], [2.158, 4.704, 22.351], [9.154, 6.067, 23.831], [5.657, 3.265, 23.878], [8.672, 7.617, 13.946], [1.909, 2.398, 19.693], [8.947, 1.994, 13.783], [6.231, 1.999, 16.765], [2.218, 7.978, 14.988], [5.388, 3.785, 15.41], [7.482, 3.615, 19.417], [9.289, 7.541, 20.254], [2.084, 0.627, 11.191], [4.315, 8.632, 14.728], [7.361, 1.136, 14.941], [5.399, 7.316, 19.899], [9.04, 4.941, 16.515], [7.675, 6.016, 15.226], [2.198, 7.231, 17.188], [4.9, 0.295, 14.727], [6.764, 7.596, 16.661], [5.129, 6.639, 15.121], [2.213, 5.518, 15.5], [9.824, 3.37, 15.124]]}, "structure_after_r2SCAN": {"cell_angstrom": [10.5, 10.5, 29.0], "elements": "O O Si O O O O O O Si Si O Si Si Si O O O Si O O O Si O O O Si Si O O Si O O O Si O Si O O Si O O O O O Si O Si O Si Si O O Si Si Si O O O O O Si O O O O Si Si O O O O Hf O O Hf Hf O O Hf O O O Hf O O O O O O O O O Hf O O O Hf Hf O O Hf O Hf O O Hf O Hf O Hf O O O Hf O Hf Hf O O O O O Hf Hf O Hf Hf Hf Hf O O O O O O Hf O O O O Hf O O Dy O Sm Dy O O Sm O O Dy O O Dy O Dy O Dy O O O", "tags": "01111011100000101111101111100001011011100010001001100011011011101101010121122121111122211211222211222111122221212111122222112112111111221122222211111111111111111111", "positions_angstrom": [[4.499, 5.243, 7.933], [1.89, 2.713, 9.692], [4.235, 3.656, 11.774], [6.854, 8.99, 14.283], [4.562, 10.256, 11.693], [5.368, 9.921, 7.762], [4.625, 7.609, 12.183], [8.958, 0.093, 10.193], [7.953, 4.108, 13.094], [0.792, 3.009, 8.583], [7.914, 2.068, 6.309], [8.447, 5.785, 8.442], [2.76, 0.124, 5.568], [0.438, 2.083, 5.798], [8.554, 6.0, 10.02], [2.792, 8.955, 5.155], [8.078, 3.568, 16.901], [8.866, 7.599, 10.214], [3.094, 7.146, 11.692], [9.557, 5.072, 10.993], [2.393, 8.614, 11.636], [0.823, 3.657, 5.414], [6.077, 7.472, 11.378], [6.065, 0.981, 9.798], [7.046, 6.759, 12.464], [8.263, 2.522, 11.208], [1.756, 2.17, 11.212], [3.788, 9.513, 7.956], [1.086, 4.467, 7.864], [6.609, 2.054, 5.304], [2.963, 7.455, 5.986], [5.629, 6.736, 9.964], [4.731, 3.863, 5.678], [6.869, 0.543, 12.469], [4.452, 5.653, 9.537], [4.02, 1.155, 5.15], [1.798, 6.583, 14.361], [3.15, 6.424, 10.235], [7.282, 4.986, 10.513], [8.201, 5.135, 6.985], [9.337, 1.757, 5.556], [6.716, 5.608, 6.416], [9.208, 9.199, 12.316], [8.079, 3.522, 7.013], [2.84, 0.066, 7.188], [6.01, 0.874, 8.178], [5.122, 2.316, 11.827], [5.057, 2.26, 5.836], [9.622, 5.495, 6.215], [9.404, 1.648, 10.449], [5.695, 0.891, 11.396], [3.342, 8.028, 7.463], [1.396, 0.926, 5.108], [5.08, 5.308, 6.403], [3.141, 9.902, 11.025], [8.24, 4.152, 11.523], [7.493, 1.018, 7.499], [2.666, 3.172, 12.076], [4.774, 4.75, 12.785], [1.676, 6.366, 6.003], [4.412, 4.208, 10.251], [6.601, 0.096, 14.061], [9.84, 2.628, 9.244], [4.261, 6.503, 5.605], [3.405, 9.613, 9.488], [0.143, 1.94, 11.584], [0.707, 5.04, 6.352], [8.491, 9.096, 10.913], [0.707, 1.94, 7.38], [2.319, 6.31, 12.821], [5.08, 1.998, 7.449], [6.843, 8.864, 10.912], [9.643, 4.858, 22.165], [2.113, 10.114, 20.031], [9.426, 2.075, 19.566], [4.392, 2.272, 23.271], [7.892, 2.272, 23.273], [2.79, 2.805, 15.679], [6.141, 6.221, 23.646], [0.954, 8.391, 19.592], [0.761, 1.037, 17.587], [6.599, 1.985, 18.957], [6.169, 10.229, 20.121], [0.98, 2.438, 16.159], [0.888, 8.995, 21.889], [9.644, 3.416, 23.695], [4.391, 8.994, 21.886], [9.017, 8.585, 15.804], [4.921, 8.585, 16.882], [4.396, 6.272, 21.687], [0.56, 3.934, 17.494], [1.16, 6.468, 18.502], [7.886, 8.993, 21.888], [9.636, 10.107, 22.172], [7.89, 6.274, 21.687], [9.637, 0.972, 23.645], [4.07, 5.743, 17.615], [1.028, 4.68, 19.285], [6.139, 10.11, 22.175], [7.896, 3.744, 21.879], [2.641, 3.414, 23.688], [0.812, 1.214, 19.594], [4.233, 0.448, 18.363], [6.327, 5.309, 14.017], [9.731, 4.878, 20.066], [0.892, 6.275, 21.686], [6.144, 4.86, 22.164], [6.14, 0.976, 23.652], [0.888, 7.517, 23.275], [7.528, 8.87, 18.459], [4.39, 7.518, 23.275], [0.817, 8.885, 17.653], [9.636, 8.662, 23.7], [6.034, 4.81, 20.021], [9.978, 10.116, 16.656], [3.332, 7.911, 19.158], [7.933, 7.246, 19.646], [0.89, 2.271, 23.269], [2.639, 6.218, 23.642], [4.394, 3.742, 21.877], [2.64, 0.972, 23.642], [0.888, 1.024, 21.686], [8.066, 6.176, 17.975], [7.997, 0.454, 19.375], [7.886, 7.518, 23.276], [0.193, 6.522, 14.473], [4.001, 4.28, 16.178], [2.639, 10.106, 22.17], [4.974, 9.143, 18.853], [4.481, 6.036, 19.569], [10.55, 0.799, 15.115], [9.877, 10.124, 19.959], [2.816, 5.028, 20.115], [4.656, 3.112, 17.691], [4.397, 1.024, 21.688], [2.639, 8.661, 23.698], [4.375, 2.039, 19.35], [8.39, 0.581, 17.396], [7.887, 1.024, 21.689], [0.892, 3.744, 21.875], [6.137, 8.665, 23.704], [2.643, 4.858, 22.164], [9.64, 6.22, 23.644], [6.142, 3.418, 23.69], [8.904, 7.703, 13.832], [2.347, 2.553, 19.492], [9.239, 2.026, 13.701], [6.584, 2.115, 16.632], [2.428, 8.031, 14.859], [5.716, 3.826, 15.268], [7.959, 3.834, 19.146], [9.729, 7.665, 20.105], [2.199, 0.65, 11.268], [4.541, 8.673, 14.624], [7.603, 1.097, 14.844], [5.854, 7.487, 19.748], [9.482, 5.1, 16.223], [7.91, 6.128, 15.071], [2.621, 7.366, 17.085], [5.113, 0.304, 14.611], [7.079, 7.688, 16.525], [5.32, 6.651, 15.037], [2.438, 5.593, 15.49], [10.263, 3.483, 14.925]]}, "notes_on_the_results": {"known_limit": "Where our DFT code holds a lanthanide's 4f shell in the core, it uses pslibrary's PAW files with an added f projector. That projector was set by agreement with VASP, so a repeat in VASP isn't wholly independent. "}, "run_times": ["melt and quench of 2 cells with the learned potential PET-MAD, 64 runs (164 atoms): 2,102 to 5,793 s each on 4 vCPUs (AMD EPYC, Intel Xeon).", "r²SCAN relaxation in our DFT code, 128 runs (164 atoms): 162 to 1,256 s each on 16 vCPUs (AMD EPYC, Intel Xeon).", "HSE06 single point in our DFT code, 4 runs (164 atoms): 432 to 1,277 s each on 16 vCPUs (AMD EPYC, Intel Xeon)."]}